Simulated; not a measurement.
{"formula": "Sr2Zn(OH)6", "space_group": "P2_1/c", "property": "Raman spectrum", "method": {"name": "harmonic modes at Γ, from force constants, Born charges and Raman tensors by perturbation theory in r²SCAN, with Placzek's formula for a powder's areas at 532 nm and 300 K, off resonance", "program": "The DFT code, with our own scripts for the modes, their symmetries and their areas", "known_error": "In our tests on 40 insulators, half of 110 measured Raman lines were met within 1.4%, and nine in ten within 7%; the line of largest area was the one that is measured strongest in 8 of 10 crystals (whose spectra we took from memory), and no efficiency was set against a measured one."}, "notes": ["Strongest means of largest area. Widths aren't calculated, and a narrow line may stand taller.", "Only a few kinds of bond are examined in naming a mode's motion, so it may also stretch others.", "The remaining notes are on the crystal's structure and ground state.", "The gap in r²SCAN is typically 20 to 30% too narrow, by our tests."], "caution": "Some of these results are doubtful; see the notes after them.", "structure": {"cell": {"a": 5.716, "b": 6.184, "c": 9.849, "beta": 124.78}, "sites": [["Sr", "4e", 0.2812, 0.0753, 0.746], ["Zn", "2a", 0, 0, 0], ["O", "4e", 0.1415, 0.0314, 0.2473], ["O", "4e", 0.2172, 0.7191, 0.0484], ["O", "4e", 0.3878, 0.2107, 0.0556], ["H", "4e", 0.2906, 0.5755, 0.8093], ["H", "4e", 0.3029, 0.7177, 0.9874], ["H", "4e", 0.2868, 0.1818, 0.469]], "relaxed_in": "r²SCAN", "starting_structure": "a measured one from the Crystallography Open Database"}, "values": {"lines_allowed_by_symmetry": 42, "strongest_line_cm-1": 3584, "strongest_line_percent_of_area": 26, "strongest_line_efficiency_1e-9_per_cm_per_sr": 95, "total_efficiency_1e-9_per_cm_per_sr": 360, "lines": [{"frequency_cm-1": 94, "symmetry": "Ag", "area_percent_of_strongest": 3, "kinetic_energy_and_motion": "Sr 89%"}, {"frequency_cm-1": 95, "symmetry": "Bg", "area_percent_of_strongest": "<1", "kinetic_energy_and_motion": "Sr 86%"}, {"frequency_cm-1": 117, "symmetry": "Ag", "area_percent_of_strongest": "<1", "kinetic_energy_and_motion": "Sr 87%"}, {"frequency_cm-1": 118, "symmetry": "Ag", "area_percent_of_strongest": 1, "kinetic_energy_and_motion": "Sr 94%"}, {"frequency_cm-1": 127, "symmetry": "Bg", "area_percent_of_strongest": 2, "kinetic_energy_and_motion": "Sr 76%, O 22%"}, {"frequency_cm-1": 140, "symmetry": "Bg", "area_percent_of_strongest": "<1", "kinetic_energy_and_motion": "Sr 93%"}, {"frequency_cm-1": 154, "symmetry": "Ag", "area_percent_of_strongest": 3, "kinetic_energy_and_motion": "O 95%; shifts OH groups"}, {"frequency_cm-1": 173, "symmetry": "Bg", "area_percent_of_strongest": "<1", "kinetic_energy_and_motion": "O 96%; shifts OH groups"}, {"frequency_cm-1": 193, "symmetry": "Ag", "area_percent_of_strongest": 3, "kinetic_energy_and_motion": "O 92%; shifts OH groups"}, {"frequency_cm-1": 197, "symmetry": "Bg", "area_percent_of_strongest": "<1", "kinetic_energy_and_motion": "O 86%; shifts OH groups"}, {"frequency_cm-1": 209, "symmetry": "Bg", "area_percent_of_strongest": 2, "kinetic_energy_and_motion": "O 95%; shifts OH groups"}, {"frequency_cm-1": 217, "symmetry": "Ag", "area_percent_of_strongest": "<1", "kinetic_energy_and_motion": "O 94%; shifts OH groups"}, {"frequency_cm-1": 235, "symmetry": "Bg", "area_percent_of_strongest": 1, "kinetic_energy_and_motion": "O 85%; shifts OH groups"}, {"frequency_cm-1": 244, "symmetry": "Ag", "area_percent_of_strongest": 3, "kinetic_energy_and_motion": "O 96%; shifts OH groups"}, {"frequency_cm-1": 249, "symmetry": "Ag", "area_percent_of_strongest": 5, "kinetic_energy_and_motion": "O 93%; shifts OH groups"}, {"frequency_cm-1": 272, "symmetry": "Bg", "area_percent_of_strongest": 3, "kinetic_energy_and_motion": "O 92%; shifts OH groups"}, {"frequency_cm-1": 280, "symmetry": "Ag", "area_percent_of_strongest": "<1", "kinetic_energy_and_motion": "O 85%; shifts OH groups"}, {"frequency_cm-1": 304, "symmetry": "Ag", "area_percent_of_strongest": 7, "kinetic_energy_and_motion": "O 91%; shifts OH groups"}, {"frequency_cm-1": 318, "symmetry": "Ag", "area_percent_of_strongest": 6, "kinetic_energy_and_motion": "O 93%; shifts OH groups"}, {"frequency_cm-1": 333, "symmetry": "Bg", "area_percent_of_strongest": 3, "kinetic_energy_and_motion": "O 88%; shifts OH groups"}, {"frequency_cm-1": 337, "symmetry": "Bg", "area_percent_of_strongest": "<1", "kinetic_energy_and_motion": "O 89%; shifts OH groups"}, {"frequency_cm-1": 361, "symmetry": "Bg", "area_percent_of_strongest": 1, "kinetic_energy_and_motion": "O 89%; shifts OH groups"}, {"frequency_cm-1": 429, "symmetry": "Bg", "area_percent_of_strongest": "<1", "kinetic_energy_and_motion": "O 93%; shifts OH groups"}, {"frequency_cm-1": 433, "symmetry": "Ag", "area_percent_of_strongest": 17, "kinetic_energy_and_motion": "O 97%; shifts OH groups"}, {"frequency_cm-1": 631, "symmetry": "Ag", "area_percent_of_strongest": 5, "kinetic_energy_and_motion": "H 96%; turns OH groups"}, {"frequency_cm-1": 658, "symmetry": "Bg", "area_percent_of_strongest": "<1", "kinetic_energy_and_motion": "H 92%; turns OH groups"}, {"frequency_cm-1": 700, "symmetry": "Bg", "area_percent_of_strongest": 1, "kinetic_energy_and_motion": "H 97%; turns OH groups"}, {"frequency_cm-1": 700, "symmetry": "Ag", "area_percent_of_strongest": 8, "kinetic_energy_and_motion": "H 97%; turns OH groups"}, {"frequency_cm-1": 737, "symmetry": "Bg", "area_percent_of_strongest": 3, "kinetic_energy_and_motion": "H 92%; turns OH groups"}, {"frequency_cm-1": 761, "symmetry": "Ag", "area_percent_of_strongest": 5, "kinetic_energy_and_motion": "H 91%; turns OH groups"}, {"frequency_cm-1": 825, "symmetry": "Ag", "area_percent_of_strongest": 1, "kinetic_energy_and_motion": "H 97%; turns OH groups"}, {"frequency_cm-1": 830, "symmetry": "Bg", "area_percent_of_strongest": 5, "kinetic_energy_and_motion": "H 97%; turns OH groups"}, {"frequency_cm-1": 927, "symmetry": "Bg", "area_percent_of_strongest": 1, "kinetic_energy_and_motion": "H 97%; turns OH groups"}, {"frequency_cm-1": 935, "symmetry": "Ag", "area_percent_of_strongest": "<1", "kinetic_energy_and_motion": "H 97%; turns OH groups"}, {"frequency_cm-1": 986, "symmetry": "Ag", "area_percent_of_strongest": "<1", "kinetic_energy_and_motion": "H 98%; turns OH groups"}, {"frequency_cm-1": 1011, "symmetry": "Bg", "area_percent_of_strongest": 1, "kinetic_energy_and_motion": "H 96%; turns OH groups"}, {"frequency_cm-1": 3584, "symmetry": "Ag", "area_percent_of_strongest": 100, "kinetic_energy_and_motion": "H 94%; stretches O–H"}, {"frequency_cm-1": 3586, "symmetry": "Bg", "area_percent_of_strongest": 14, "kinetic_energy_and_motion": "H 94%; stretches O–H"}, {"frequency_cm-1": 3634, "symmetry": "Ag", "area_percent_of_strongest": 71, "kinetic_energy_and_motion": "H 94%; stretches O–H"}, {"frequency_cm-1": 3641, "symmetry": "Bg", "area_percent_of_strongest": 21, "kinetic_energy_and_motion": "H 94%; stretches O–H"}, {"frequency_cm-1": 3666, "symmetry": "Ag", "area_percent_of_strongest": 60, "kinetic_energy_and_motion": "H 94%; stretches O–H"}, {"frequency_cm-1": 3669, "symmetry": "Bg", "area_percent_of_strongest": 12, "kinetic_energy_and_motion": "H 94%; stretches O–H"}], "optical_modes_by_where_symmetry_allows_them": {"Raman": "21Ag + 21Bg", "infrared": "23Au + 22Bu"}, "mean_electronic_permittivity": 2.96}, "ground_state": {"method": "r²SCAN", "program": "dft", "energy_above_hull_meV_per_atom": 0, "magnetic_order": "none"}, "notes_on_the_results": {"notes": ["The line at 3634 cm⁻¹ is 71% as strong as the strongest, so the calculation's error could make them change places.", "In the vibration at 3584 cm⁻¹, with the largest move of an atom taken as 0.1 Å, the first-order changes of length include −0.01 to +0.11 Å for O–H (0.97 Å long).", "For the three strongest lines, the sites with at least 15% of the kinetic energy are: H1 (82%) in the Ag line at 3584 cm⁻¹; H3 (73%) in the Ag line at 3634 cm⁻¹; H2 (78%) in the Ag line at 3666 cm⁻¹. An element's sites are numbered in the structure's order.", "A separate calculation of its harmonic spectrum, by frozen waves, found no imaginary mode at its own wavevectors."]}, "run_times": {"this_property": ["r²SCAN DFPT Γ-point phonons, permittivity and Born charges with their ground state (30 atoms, 36 k-points, further k-points of its own for the field's response): 64 s on 16 vCPUs (Intel Xeon).", "r²SCAN DFPT Raman tensors and χ⁽²⁾ with their ground state (30 atoms, 18 k-points, 48-point k-mesh for the density and further k-points of its own for the field's response): 83 s on 16 vCPUs (Intel Xeon).", "Together these used 39 vCPU-minutes."]}}